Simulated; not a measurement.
{"formula": "AgCuIn2Te2Se2", "space_group": "C2", "property": "dielectric response", "method": {"name": "r²SCAN perturbation theory for the field, and r²SCAN+rVV10 finite displacements for the vibrations, at 0 K", "program": "dft", "known_error": "In our tests against measurements, in r²SCAN, electronic permittivities were typically 5% off (81 crystals)."}, "notes": ["The remaining notes are on the crystal's structure and ground state.", "The ground state's two gaps alone don't show whether spin–orbit coupling has inverted the bands.", "r²SCAN+rVV10 puts Cu's and Ag's filled d levels too high, so such a compound's gap is typically 0.6 to 1.1 eV too narrow, and can close.", "With spin–orbit coupling a gap in r²SCAN+rVV10 is usually too narrow, unless the bands are inverted, so it needn't be nearer the real one than the gap without."], "caution": "Some of these results are doubtful; see the notes after them.", "structure": {"cell": {"a": 8.601, "b": 12.203, "c": 6.131, "beta": 134.63}, "sites": [["Ag", "2a", 0, 0, 0], ["Cu", "2b", 0, 0.2774, 0.5], ["In", "2a", 0, 0.5085, 0], ["In", "2b", 0, 0.7693, 0.5], ["Te", "4c", 0.2244, 0.1469, 0.961], ["Se", "4c", 0.2337, 0.384, 0.4908]], "relaxed_in": "r²SCAN+rVV10", "starting_structure": "a calculated one from the Materials Project"}, "values": {"static_permittivity": null, "electronic_permittivity": null, "ionic_permittivity": null, "refractive_index": null, "principal_refractive_indices": null, "birefringence": null, "reflectance_below_the_gap": null, "electronic_polarisability_Å3_per_formula_unit": null, "static_permittivity_tensor": null, "electronic_permittivity_tensor": null, "born_charges_e": null, "infrared_active_frequencies_cm-1": null, "permittivity_that_each_adds": null, "other_optical_frequencies_cm-1": null, "highest_polar_longitudinal_frequency_cm-1": null}, "ground_state": {"method": "r²SCAN+rVV10", "program": "dft", "energy_above_hull_meV_per_atom": 26, "magnetic_order": "none"}, "notes_on_the_results": {"notes": ["The numbers that follow are only as calculated, and are too unsure to count as results. In r²SCAN+rVV10 the least direct gap is only 0.23 eV, under our limit of 0.3 eV, below which the response to a field may not be converged.", "Electronic permittivity ε∞, with the ions held: 10.93 along b, and from 10.99 to 11.36 in the plane of a and c, with a mean of 11.10. Well below the gap and above the vibrations, the mean gives a refractive index of 3.331, and the birefringence is 0.063. The least direct gap is only 0.23 eV in r²SCAN, whose gaps are usually too narrow, so the electronic permittivity and the figures that follow from it may be too large. In our tests r²SCAN's ε∞ was 7% above measurement in GaAs, but 29% in Cu₂O, whose band edge has d states.", "Born charges in e, as means over directions: Ag +1.21, Cu +1.04, In1 +2.83 (principal values +2.55, +2.70 and +3.24), In2 +2.84, Te −1.75 (principal values −2.57, −1.43 and −1.25), Se −2.22 (principal values −3.02, −1.99 and −1.63).", "Static permittivity, with the ions free and the cell held: 14.0 along b, and from 13.4 to 14.1 in the plane of a and c, with a mean of 13.8. Of the 2.72 that the ions add to the mean permittivity, 0.44 comes from the vibration at 168 cm⁻¹ (kinetic energy 47% Se, 21% Cu and 20% In), 0.37 from that at 174 cm⁻¹ (49% In and 48% Te) and 0.33 from that at 188 cm⁻¹ (58% Se and 36% In). The lowest vibration that adds 0.1 or more is at 152 cm⁻¹ (48% Cu and 38% Te), and adds 0.15. The polar vibrations' mean frequency, weighted by what each adds and taken over inverse squares, is 148 cm⁻¹. That leaves out those under 50 cm⁻¹, which together add only 0.04.", "Optical vibrations at Γ, without the longitudinal shift, run from 35 to 197 cm⁻¹, and number 21. The lowest optical vibration's kinetic energy is 35% Ag, 20% Te, 15% Se, 15% In and 15% Cu, and the highest one's 57% Se, 32% In and 10% Te. With the field that a long polar wave brings, the highest frequency in any direction is 206 cm⁻¹.", "Spin–orbit coupling more than halves the gap in r²SCAN+rVV10, so these values, which leave it out, may be far off."]}, "run_times": {"this_property": ["r²SCAN+rVV10 finite-difference Γ-point phonons with their ground state (8 atoms, 189 k-points): 12 s on one H100 GPU.", "r²SCAN DFPT permittivity and Born charges with their ground state (8 atoms, 189 k-points, 825-point k-mesh for the density and further k-points of its own for the field's response): 4.6 min on 16 vCPUs (Intel Xeon).", "Together these used 74 vCPU-minutes and 12 s of an H100."]}}